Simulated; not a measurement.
{"formula": "Sc3InS6", "space_group": "R3", "property": "point defect", "of": {"defect": "In on Sc's site", "site": ["Sc", "3a", 0, 0, 0]}, "method": {"name": "DD-RSH-CAM supercell at one k-point, with the atoms held where r²SCAN left them after a search in PBEsol, and corrected for its size", "program": "VASP 6.6.1, with our DFT code for the band gap and the permittivities, and pydefect 0.10.1 for the correction"}, "notes": ["VASP then ran DD-RSH-CAM on four of the defect's structures and on the perfect cell, with the atoms held. Those are the states that were stable in r²SCAN or might become so, and the hybrid hasn't tested any other charge. The valence-band top is the perfect cell's highest level, moved by r²SCAN's step from its k-point to the true top, and the gap of 2.7 eV is DD-RSH-CAM's by our DFT code. DD-RSH-CAM's share of exact exchange falls from 100% at short range to 13% at long range, which is the inverse of the crystal's electronic permittivity, and is half way between at 0.4 Å.", "An electron that might trap itself beside it wasn't sought. This In has no valence electron left to give once the defect's charge is 0, so at +4 the further holes are on the host's atoms. Only the nearest neighbours are listed, so longer bonds may be left out.", "The remaining notes are on the crystal's structure and ground state.", "The gap in r²SCAN is typically 20 to 30% too narrow, by our tests."], "caution": "Some of these results are doubtful; see the notes after them.", "values": {"host_band_gap_eV": 2.74, "stable_charges": null, "transition_levels": [{"charges": "+4/0", "above_valence_band_eV": null, "below_conduction_band_eV": null}]}, "structure": {"cell": {"a": 6.495, "c": 17.626}, "sites": [["Sc", "3a", 0, 0, 0], ["Sc", "3a", 0, 0, 0.1958], ["Sc", "3a", 0, 0, 0.5049], ["In", "3a", 0, 0, 0.7017], ["S", "9b", 0.0015, 0.69, 0.5972], ["S", "9b", 0.0107, 0.3102, 0.0975]], "relaxed_in": "r²SCAN", "starting_structure": "a calculated one from the Alexandria database"}, "ground_state": {"method": "r²SCAN", "program": "our DFT code", "energy_above_hull_meV_per_atom": 45, "magnetic_order": "none"}, "notes_on_the_results": {"notes": ["Charges from +4 to −2 were calculated, in a supercell of 50 atoms whose images lie 9.5 Å apart. There, at one mean-value k-point, away from Γ, VASP relaxed 28 defect structures with PBEsol, and then, with r²SCAN, the best at each charge that the defect held. A relaxation stops, often at its first step in the second functional, once it is predicted to gain under 4 meV more in the first or 8 meV in the second, and that gain is counted. One that runs out of steps may have up to 50 meV left. The size correction (after Kumagai and Oba) uses a static permittivity of 20 to 23 by axis. Of three sites it is on the one that is lowest at a charge of 0, by 0.10 and 0.21 eV in PBEsol. Its other charges were started only there, and on another site its levels may differ.", "As the Fermi level rises through the gap, the defect's charge seems to go from +4 to 0. (+4/0) isn't settled: at a charge of +1, its electron might trap itself in so polar a crystal, and no distortion that would trap it was calculated. The charge of 0 may not be stable at all, since the state at a charge of +1 may lie lower. No negative state was found to be stable in the gap.", "Counting from the valence-band top, the study from r²SCAN's energies, in HSE06's gap of 2.4 eV, has (+4/0) unsettled at 0.10 eV.", "At a charge of 0, it has 6 S at 2.53 to 2.69 Å, where Sc had 6 S at 2.55 to 2.62 Å. At a charge of +4, it has 5 S at 2.46 to 2.71 Å, where Sc had 6 S at 2.55 to 2.62 Å (of which 1 S is now 3.14 Å away), and lies 0.5 Å off the site, and one S atom has moved 2.2 Å off its site, and two S have formed a bond of 2.09 Å.", "These further numbers aren't settled. By DD-RSH-CAM's own states, at +4, +3, +2 and 0, (+4/0) lies 0.34 eV above the valence-band top."], "on_the_method": {"known_error": "This sort of defect wasn't checked systematically, but donors' levels deeper than 0.1 eV were 0.4 eV from measured ones on average, and anion vacancies' 0.2 eV."}}, "run_times": {"this_property": ["Our DFT code, r²SCAN DFPT permittivity and Born charges with their ground state (10 atoms, 81 k-points, further k-points of its own for the field's response): 45 s on 4 vCPUs (Intel Xeon Platinum 8175M).", "Our DFT code, RPA@r²SCAN dielectric matrix at one q-point with its ground state (10 atoms, 4 k-points, 895 empty bands, 150 eV screening cutoff): 15 s on 16 vCPUs (AMD EPYC).", "Our DFT code, DD-RSH-CAM single point (10 atoms, 50 k-points): 46 s on 16 vCPUs (Intel Xeon).", "Our DFT code, DD-RSH-CAM's screened stand-in single point with band energies (10 atoms, 50 k-points, bands at 2 k-points): 58 s on 16 vCPUs (AMD EPYC).", "Our DFT code, r²SCAN single point (10 atoms, 50 k-points): 7 s on 4 vCPUs (Intel Xeon 6975P-C).", "Our DFT code, HSE06 single point with band energies (10 atoms, 50 k-points, bands at 2 k-points): 57 s on 16 vCPUs (AMD EPYC).", "Our DFT code, r²SCAN single point with band energies (10 atoms, 98 k-points, bands at 4 k-points): 12 s on 4 vCPUs (Intel Xeon Platinum 8259CL).", "Our DFT code, r²SCAN DFPT Γ-point phonons, permittivity and Born charges with their ground state (10 atoms, 81 k-points, further k-points of its own for the field's response): 5 s on one H100 GPU.", "pydefect, finite-size charge corrections, 32 runs: 2 to 6 s each on 4 vCPUs (AMD EPYC), summing to 86 s.", "Its runs, timed or not, include those on the perfect crystal, and the semilocal search for the defect's structures."]}}